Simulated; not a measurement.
{"formula": "YSi3N5", "space_group": "P2_12_12_1", "property": "point defect", "of": {"defect": "Al on Si's site", "site": ["Si", "4a", 0.0412, 0.9634, 0.0399]}, "method": {"name": "r²SCAN supercell at one k-point, searched from several starting structures in PBEsol, corrected for its size, and set against HSE06's band edges", "program": "VASP 6.6.1, with our DFT code for the band edges and the permittivity, and pydefect 0.10.1 for the correction", "known_error": "Twenty-four acceptors' levels were 0.26 eV from measured ones on average, and mostly too deep, and localised holes were up to 0.8 eV too deep; formation energies were 0.5 eV off for Schottky and Frenkel pairs, nearly all in halides, and a like calculation of neutral oxygen vacancies was 0.8 eV off."}, "notes": ["The remaining notes are on the crystal's structure and ground state.", "The gap in r²SCAN is typically 20 to 30% too narrow, by our tests."], "caution": "Some of these results are doubtful; see the notes after them.", "structure": {"cell": {"a": 4.715, "b": 7.74, "c": 11.158}, "sites": [["Y", "4a", 0.0034, 0.0536, 0.3201], ["Si", "4a", 0.0039, 0.7914, 0.5824], ["Si", "4a", 0.0318, 0.6626, 0.8354], ["Si", "4a", 0.0412, 0.9634, 0.0399], ["N", "4a", 0.0782, 0.8431, 0.9163], ["N", "4a", 0.1812, 0.8819, 0.1693], ["N", "4a", 0.183, 0.7045, 0.6994], ["N", "4a", 0.2048, 0.4782, 0.9002], ["N", "4a", 0.2275, 0.1452, 0.9839]], "relaxed_in": "r²SCAN", "starting_structure": "a guess, made by putting other elements into another crystal's structure, and relaxing or resizing it with learned potentials"}, "values": {"host_band_gap_eV": 5.14, "stable_charges": [0, -1], "further_charges_may_be_stable": true, "transition_levels": [{"charges": "0/-1", "above_valence_band_eV": 0.98, "below_conduction_band_eV": 4.16, "kind": "hole localised at the defect"}], "formation_energy_with_fermi_level_at_valence_band_top_eV": {"0": 2.23, "-1": 3.22}, "formation_energy_with_fermi_level_in_mid_gap_eV": 0.64, "growth_for_these_energies": {"favours_the_defect": "most", "chemical_potentials_from_elements_at_0_K_eV": {"Al": -2.23, "Si": -1.62}, "in_equilibrium_with": ["the phases into which the crystal would decompose, in its place", "N₂ gas at 1000 K and 1 bar", "solid Si₃N₄ from the Materials Project", "solid AlN from the Materials Project"]}, "unpaired_electrons": {"0": 1, "-1": 0}, "capture_of_a_carrier": {"charge_before": 0, "captures": "electron", "zero_phonon_line_eV": 4.16, "relaxation_energy_eV": 0.82, "mean_phonon_energy_meV": 67, "huang_rhys_factor": 12.3, "classical_barrier_to_nonradiative_capture_eV": 3.43, "emission_peak_if_radiative_eV": 3.35, "emission_width_at_300_K_eV": 0.59}}, "ground_state": {"method": "r²SCAN", "program": "our DFT code", "energy_above_hull_meV_per_atom": 31, "magnetic_order": "none"}, "notes_on_the_results": {"notes": ["Charges from +1 to −1 were calculated, in a supercell of 72 atoms whose images lie 9.1 Å apart. There, at one mean-value k-point, away from Γ, VASP relaxed ten defect structures with PBEsol, and then, with r²SCAN, the best at each charge that the defect held. A relaxation stops, often at its first step in the second functional, once it is predicted to gain under 4 meV more in the first or 8 meV in the second, and that gain is counted. One that runs out of steps may have up to 50 meV left. The size correction (after Kumagai and Oba) uses a static permittivity of 12.4 to 17.3 by axis. Of three sites it is on the one that is lowest at a charge of −1, by 0.01 and 0.69 eV in PBEsol. Its other charges were started only there, and on another site its levels may differ.", "Aligned by the mean electrostatic potential, HSE06's valence-band top lies 0.61 eV below r²SCAN's, and its conduction-band bottom 0.21 eV above r²SCAN's, whose gap is 4.33 eV with the supercell's settings. Unless it is said below, a deep level stays put while those edges move, so its depth changes by that edge's shift.", "At the level (0/−1) the hole is localised on a single N (one with 1 Al, 1 Si and 2 Y neighbours). Its energy is taken from the orbital that it empties, in the distorted cell with that orbital filled, since r²SCAN would spread it out, and moves with the valence-band top from r²SCAN to HSE06. It isn't known whether the defect can turn positive, since no starting structure put a second hole into the first one's distortion.", "At a charge of −1, it has 4 N at 1.78 to 1.89 Å, where Si had 4 N at 1.67 to 1.78 Å. At a charge of 0 the defect has the localised hole. 57% of its orbital is on one N, with 8% on another N and 6% on one Y nearby. The first N's bond to Si, of 1.66 Å, lengthens by 0.03 Å, its bond to Al, of 1.78 Å, lengthens by 0.03 Å, and its 2 bonds to Y, of 2.32 to 2.88 Å, lengthen by between 0.08 and 0.50 Å. The N moves 0.36 Å relative to those neighbours.", "These energies put the crystal 31 meV per atom above its competing phases of other formulas, so it is taken as level with them, which narrows the chemical potentials' range or fixes them.", "At a charge of 0 the defect can capture an electron from the conduction-band bottom, which frees 4.16 eV. The atoms then move, by 2.9 amu^½ Å in mass-weighted distance, and give 0.82 eV to phonons, so the emission peaks at 3.35 eV. Of that relaxation, 0.28 eV is the correction for the cell's size, mostly for the ions' polarisation beyond it. The motion and its forces are only those within the cell. By the forces that set off that motion, the phonons' mean energy is 67 meV, and so the Huang–Rhys factor is 12. That makes the band 0.55 eV wide at half its height in the cold, and 0.59 eV at 300 K. The two states' parabolas cross 3.4 eV up, which is the classical barrier to capture without light. Any error in HSE06's gap passes into these energies. Stiff modes rule the phonons' mean energy, so the Huang–Rhys factor is a lower bound. The electron is taken from its band's edge, though by this method it first traps itself in this crystal, by 0.51 eV, which would lower the zero-phonon line by as much. In our tests in GaN, this method's emission peaks were 0.15 to 0.9 eV too low.", "By this method a hole also traps itself in the perfect crystal, by 0.58 eV, so no more than the rest of its depth binds it to the defect.", "N₂ is taken as no richer than at 1000 K and 1 bar, and all else is at 0 K. With the Fermi level less than 1.93 eV below the conduction-band bottom its energy is below zero, so it would form until it had pushed the Fermi level back.", "Only the nearest neighbours are listed, so longer bonds may be left out. HSE06 often makes so wide a gap too narrow, by a few tenths of an eV or, in the widest, by over 2 eV, so levels may lie further from one edge or both than is given, and one just inside the true gap may be missed. The edges' error also passes into the formation energies of charged states, and of those with a shallow or localised carrier."]}, "run_times": {"this_property": ["Our DFT code, r²SCAN single point (36 atoms, 30 k-points): 22 s on 4 vCPUs (AMD EPYC).", "Our DFT code, HSE06 single point with band energies (36 atoms, 18 k-points, bands at 6 k-points): 3.4 min on 16 vCPUs (AMD EPYC).", "Our DFT code, r²SCAN single point with band energies (36 atoms, 72 k-points, bands at 4 k-points): 16 s on 16 vCPUs (AMD EPYC).", "Our DFT code, r²SCAN DFPT Γ-point phonons, permittivity and Born charges with their ground state (36 atoms, 30 k-points, further k-points of its own for the field's response): 2.4 min on 16 vCPUs (AMD EPYC).", "pydefect, finite-size charge corrections, 17 runs: 2 to 4 s each on 4 vCPUs, summing to 45 s.", "Its runs, timed or not, include those on the perfect crystal, and any on an element, but not those behind its hull of competing phases."]}}